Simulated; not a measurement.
{"material": "amorphous SiO₂/largely crystalline HfO₂ with an oxide layer of 75% Gd and 25% Li", "family": "dipole layers between amorphous silica and largely crystalline hafnia", "design": {"dopant": "Gd", "codopant": "Li", "share": 25}, "added_cations_1e14_per_cm2": {"Gd": 5.44, "Li": 1.81}, "method": "Learned potentials made this structure. NEP89 quenched the two films, and PET-MAD relaxed them, and then, with every mass set to 25 u, melted the middle of the stack at 5000 K, held it at 3200 K for 4.5 ps, cooled it to 1400 K in 9 ps and then to 100 K, and relaxed it. r²SCAN in VASP at 420 eV (PAW, Γ point, dipole correction) then relaxed it for up to 12 steps, towards 0.12 eV/Å. Atoms tagged 0 stayed where the potentials put them, and those tagged 2 moved as one body. A threshold shift is the vacuum step of a blank, which is the same stack with a layer of HfO₂, less this stack's. The learned potential is poor for open 4f shells, so it melted Y in place of Gd, and only the DFT relaxation tells the two apart. There Gd is trivalent, with its 4f electrons held in the core, so their levels are left out of the gap. Our DFT code has no PAW file of Eu, Gd or Yb with 4f in the core, so VASP calculated these cells. The undoped ones are our DFT code's.", "check_against_measurements": "This method missed its check: for six elements, differences between mean shifts were 0.32 V off, where 0.25 was allowed and predicting no change gives 0.44. That supports a large change's direction, and not its size. The other quantities are unchecked. Measured with Gd alone, in other stacks: about −0.35 V from a cap of unknown dose, though +0.11 V without the gate's silicon overlayer (Caraveo-Frescas et al., Applied Physics Letters, 2012). No measured shift was compared for Li.", "limits": "There is no silicon channel, gate metal or fixed charge, and the layer was put at the interface by hand. The potentials have no explicit long-range electrostatics. PET-MAD's energies favour large dipoles more than r²SCAN's do, so it probably exaggerates differences between layers. The slab's free faces can set its gap. The melt's height is fixed by an assumed volume for each oxide, which the added thickness mostly repeats.", "note": "This is one small glass. Its step scatters from glass to glass by 0.6 to 1.2 V, depending on the layer, so only the mean of many is a prediction. A state's shares are of its weight inside VASP's PAW spheres, and another division would give other shares.", "zero_of_the_shifts": "The blank only adds HfO₂ to HfO₂, which should shift nothing, yet its vacuum step lies 0.26 ± 0.05 V from that of the stack with no layer, for an unknown cause. So the zero of these shifts is unsure by about that much, and those from the blank were mostly more negative than the measured ones.", "threshold_shift_of_all_cells_V": {"mean": -0.629, "standard_error": 0.085, "cells": 126, "mean_from_the_stack_with_no_layer": -0.366}, "r2SCAN": {"vacuum_step_hafnia_less_silica_eV": -1.58, "slab_gap_eV": 3.621, "highest_filled_state_shares": {"O": 0.96, "Si": 0.01, "Hf": 0.01, "Li": 0.0, "Gd": 0.02}, "lowest_empty_state_shares": {"O": 0.22, "Si": 0.0, "Hf": 0.77, "Li": 0.0, "Gd": 0.0}, "threshold_shift_V": -0.08, "largest_force_left_eV_per_angstrom": 0.167, "dopants": {"Gd": {"effective_coordination_number": 5.27, "oxygen_bond_angstrom": 2.279, "share_of_its_oxygens_on_Si": 0.65, "share_of_its_oxygens_on_Hf": 0.58}, "Li": {"effective_coordination_number": 2.64, "oxygen_bond_angstrom": 2.063, "share_of_its_oxygens_on_Si": 1.0, "share_of_its_oxygens_on_Hf": 0.33}}, "Si_O_Si_bridges": 38, "oxygens_on_one_Si": 20, "O_O_bonds": 0}, "structure_from_the_learned_potentials": {"cell_angstrom": [10.5, 10.5, 29.0], "elements": "O O O O O O Si O O O O Si O Si O O O O O O Si Si O O O Si O O Si Si O O Si O O O Si Si O O O Si O Si O Si O O O O O Si Si Si O O Si Si O Si O Si O Si O O O Si O O O Si O Hf Hf O O Hf O Hf Hf O O Hf O O Hf O O O O O Hf Hf Hf O O O O O O Hf O Hf O O O Hf O Hf O Hf Hf Hf O O Hf O O O O O O Hf O O O O O O O O Hf O O O Hf Hf O O Hf Hf O O Li Gd Li Gd O O O O Gd Gd Gd O O O O Gd O O", "tags": "011100101001001010101011100101000010110010110100011001110010010011011101122211221122222221111111222122221222111221111121211112221121122121222111111111111111111111", "positions_angstrom": [[5.513, 0.102, 5.641], [9.883, 0.578, 10.03], [9.871, 9.964, 12.599], [6.005, 7.688, 10.702], [1.048, 9.253, 6.405], [4.401, 6.578, 8.529], [4.315, 3.356, 9.728], [0.268, 1.223, 5.6], [4.59, 1.946, 10.571], [9.171, 1.807, 7.586], [7.974, 6.078, 5.472], [4.1, 4.505, 12.464], [6.774, 4.021, 6.45], [9.333, 6.546, 8.214], [3.719, 3.76, 16.299], [2.059, 8.61, 8.718], [7.552, 8.963, 12.209], [5.366, 3.629, 8.532], [9.335, 6.286, 9.843], [2.837, 3.448, 9.092], [4.921, 7.809, 9.495], [8.251, 4.642, 6.25], [4.579, 4.466, 10.894], [5.378, 4.165, 13.435], [8.665, 8.196, 14.41], [6.03, 10.327, 8.655], [4.247, 4.987, 6.487], [6.593, 0.394, 10.032], [10.263, 1.562, 8.739], [2.133, 8.631, 10.328], [8.074, 7.434, 7.659], [4.642, 2.486, 6.233], [9.298, 1.867, 5.966], [9.106, 3.44, 5.528], [5.272, 10.224, 12.038], [2.879, 0.58, 6.14], [5.974, 8.719, 11.986], [8.7, 6.578, 14.117], [4.71, 0.629, 8.114], [7.489, 8.835, 5.545], [8.402, 1.556, 17.084], [4.408, 0.924, 6.524], [1.365, 7.431, 10.993], [4.07, 7.971, 14.21], [7.22, 0.104, 7.602], [5.782, 1.082, 11.275], [5.75, 8.758, 8.418], [9.016, 5.047, 7.64], [2.831, 7.26, 6.584], [8.347, 4.443, 11.49], [4.176, 6.645, 15.222], [1.318, 0.357, 6.52], [1.547, 7.996, 7.311], [9.516, 5.557, 11.326], [1.485, 4.931, 14.642], [0.484, 4.931, 11.568], [7.268, 7.373, 6.226], [4.265, 6.544, 6.907], [3.769, 8.539, 10.392], [5.257, 3.793, 6.919], [1.049, 0.831, 8.057], [3.295, 2.231, 16.697], [5.643, 7.14, 6.265], [7.098, 10.354, 5.99], [3.486, 5.948, 12.736], [1.578, 10.02, 10.978], [0.276, 7.023, 7.594], [0.204, 0.277, 11.431], [6.76, 2.007, 12.168], [10.383, 3.016, 9.386], [8.124, 0.929, 5.328], [8.492, 9.524, 13.389], [0.577, 9.94, 17.4], [0.431, 2.014, 23.241], [0.432, 7.269, 23.24], [5.684, 3.168, 23.663], [8.33, 9.185, 17.412], [4.12, 6.209, 19.567], [9.186, 8.419, 23.664], [9.183, 9.854, 22.136], [1.454, 8.322, 18.061], [8.816, 9.959, 19.851], [2.177, 8.417, 23.666], [7.431, 7.271, 23.244], [7.431, 0.765, 21.655], [3.931, 0.765, 21.653], [2.182, 4.603, 22.143], [5.682, 8.418, 23.672], [9.182, 5.977, 23.613], [9.402, 6.097, 15.525], [6.609, 7.066, 16.463], [1.872, 7.372, 16.454], [4.854, 7.921, 16.947], [2.349, 5.429, 16.314], [7.06, 9.055, 19.182], [7.891, 7.206, 19.082], [7.435, 3.491, 21.848], [3.932, 6.016, 21.658], [0.435, 6.008, 21.66], [4.467, 9.133, 15.344], [0.433, 3.482, 21.85], [3.931, 7.267, 23.244], [5.679, 0.727, 23.61], [2.181, 9.852, 22.134], [3.374, 9.062, 17.964], [0.432, 8.732, 21.841], [2.184, 5.975, 23.614], [5.683, 4.608, 22.138], [0.947, 4.673, 17.533], [4.116, 0.187, 18.756], [9.373, 3.26, 14.127], [5.681, 9.856, 22.14], [9.186, 4.606, 22.142], [7.484, 5.356, 19.486], [10.306, 7.079, 18.275], [9.295, 4.696, 19.993], [9.53, 0.314, 18.172], [5.601, 10.198, 20.037], [2.18, 3.164, 23.671], [7.833, 0.138, 14.317], [3.932, 3.49, 21.854], [10.463, 1.943, 18.938], [2.046, 4.139, 20.042], [0.611, 5.466, 19.343], [7.828, 5.011, 17.549], [9.181, 0.724, 23.608], [3.933, 8.739, 21.855], [0.431, 0.758, 21.656], [5.882, 9.702, 17.612], [6.964, 3.111, 15.303], [7.431, 6.017, 21.66], [4.082, 5.995, 17.59], [8.562, 7.193, 17.068], [9.182, 3.166, 23.668], [5.68, 5.976, 23.612], [5.376, 7.62, 19.196], [7.432, 2.021, 23.237], [1.535, 1.971, 19.942], [7.431, 8.739, 21.853], [2.18, 0.722, 23.606], [3.931, 2.017, 23.239], [7.505, 3.547, 13.195], [2.29, 0.024, 19.904], [2.154, 6.874, 19.47], [8.683, 3.828, 9.388], [6.683, 0.735, 15.976], [2.625, 9.969, 15.071], [8.928, 3.579, 16.238], [9.512, 6.545, 12.684], [2.869, 3.404, 12.61], [2.593, 8.394, 13.765], [2.223, 1.692, 15.596], [1.512, 6.629, 12.934], [1.532, 3.278, 10.718], [1.193, 2.867, 13.946], [7.426, 5.59, 14.004], [5.324, 7.914, 13.209], [4.623, 1.277, 16.899], [0.702, 1.677, 12.098], [5.723, 5.003, 15.533], [2.846, 1.98, 18.321], [5.607, 4.796, 19.951]]}, "structure_after_r2SCAN": {"cell_angstrom": [10.5, 10.5, 29.0], "elements": "O O O O O O Si O O O O Si O Si O O O O O O Si Si O O O Si O O Si Si O O Si O O O Si Si O O O Si O Si O Si O O O O O Si Si Si O O Si Si O Si O Si O Si O O O Si O O O Si O Hf Hf O O Hf O Hf Hf O O Hf O O Hf O O O O O Hf Hf Hf O O O O O O Hf O Hf O O O Hf O Hf O Hf Hf Hf O O Hf O O O O O O Hf O O O O O O O O Hf O O O Hf Hf O O Hf Hf O O Li Gd Li Gd O O O O Gd Gd Gd O O O O Gd O O", "tags": "011100101001001010101011100101000010110010110100011001110010010011011101122211221122222221111111222122221222111221111121211112221121122121222111111111111111111111", "positions_angstrom": [[5.513, 0.102, 5.641], [9.883, 0.577, 10.028], [9.932, 9.979, 12.593], [6.035, 7.724, 10.695], [1.048, 9.253, 6.405], [4.401, 6.578, 8.529], [4.308, 3.385, 9.723], [0.268, 1.223, 5.6], [4.571, 1.991, 10.577], [9.171, 1.807, 7.586], [7.974, 6.078, 5.472], [4.018, 4.636, 12.424], [6.774, 4.021, 6.45], [9.333, 6.546, 8.214], [3.591, 4.125, 16.215], [2.059, 8.61, 8.718], [7.581, 9.062, 12.204], [5.366, 3.629, 8.532], [9.337, 6.318, 9.842], [2.837, 3.448, 9.092], [4.927, 7.807, 9.495], [8.251, 4.642, 6.25], [4.525, 4.533, 10.863], [5.297, 4.339, 13.399], [8.628, 8.351, 14.447], [6.03, 10.327, 8.655], [4.247, 4.987, 6.487], [6.588, 0.442, 10.023], [10.263, 1.562, 8.739], [2.139, 8.668, 10.317], [8.074, 7.434, 7.659], [4.642, 2.486, 6.233], [9.298, 1.867, 5.966], [9.106, 3.44, 5.528], [5.277, 10.275, 12.014], [2.879, 0.58, 6.14], [6.013, 8.785, 11.949], [8.611, 6.716, 14.085], [4.71, 0.629, 8.114], [7.489, 8.835, 5.545], [8.266, 1.903, 17.02], [4.408, 0.924, 6.524], [1.314, 7.48, 10.946], [4.066, 8.268, 14.084], [7.22, 0.104, 7.602], [5.775, 1.146, 11.259], [5.75, 8.758, 8.418], [9.016, 5.047, 7.64], [2.831, 7.26, 6.584], [8.264, 4.553, 11.479], [4.028, 6.99, 15.141], [1.318, 0.357, 6.52], [1.547, 7.996, 7.311], [9.459, 5.642, 11.35], [1.365, 5.176, 14.582], [0.404, 4.999, 11.68], [7.268, 7.373, 6.226], [4.265, 6.544, 6.907], [3.774, 8.532, 10.396], [5.257, 3.793, 6.919], [1.049, 0.831, 8.057], [3.185, 2.59, 16.571], [5.643, 7.14, 6.265], [7.098, 10.354, 5.99], [3.388, 6.084, 12.647], [1.611, 10.072, 10.958], [0.276, 7.023, 7.594], [0.235, 0.318, 11.413], [6.702, 2.102, 12.173], [10.346, 3.022, 9.392], [8.124, 0.929, 5.328], [8.517, 9.667, 13.365], [0.372, 10.307, 17.217], [0.209, 2.526, 23.048], [0.21, 7.781, 23.046], [5.462, 3.679, 23.469], [8.133, 9.692, 17.246], [3.886, 6.661, 19.415], [8.963, 8.931, 23.471], [8.96, 10.366, 21.942], [1.287, 8.678, 17.733], [8.637, 10.373, 19.718], [1.954, 8.928, 23.472], [7.209, 7.782, 23.051], [7.209, 1.277, 21.461], [3.709, 1.277, 21.459], [1.96, 5.115, 21.949], [5.46, 8.93, 23.478], [8.96, 6.488, 23.419], [9.23, 6.285, 15.541], [6.487, 7.448, 16.326], [1.608, 7.679, 16.14], [4.737, 8.283, 16.81], [2.186, 5.755, 16.222], [6.885, 9.46, 19.054], [7.694, 7.62, 18.769], [7.213, 4.003, 21.654], [3.71, 6.528, 21.464], [0.213, 6.52, 21.466], [4.472, 9.477, 15.167], [0.211, 3.994, 21.657], [3.709, 7.779, 23.05], [5.457, 1.239, 23.416], [1.958, 10.364, 21.941], [3.19, 9.423, 17.741], [0.209, 9.244, 21.648], [1.962, 6.486, 23.42], [5.461, 5.119, 21.945], [0.737, 5.08, 17.421], [3.929, 0.548, 18.567], [9.226, 3.513, 14.099], [5.459, 10.367, 21.947], [8.963, 5.117, 21.948], [7.22, 5.793, 19.258], [10.102, 7.522, 18.057], [9.056, 5.218, 19.792], [9.4, 0.716, 18.076], [5.392, 10.599, 19.866], [1.958, 3.676, 23.477], [7.909, 0.327, 14.258], [3.71, 4.002, 21.66], [10.372, 2.382, 18.723], [1.852, 4.653, 19.871], [0.383, 5.961, 19.178], [7.333, 5.173, 17.406], [8.958, 1.236, 23.415], [3.71, 9.25, 21.662], [0.209, 1.27, 21.463], [5.694, 10.044, 17.498], [6.843, 3.309, 15.212], [7.208, 6.529, 21.467], [3.871, 6.413, 17.462], [8.421, 7.751, 16.815], [8.96, 3.678, 23.474], [5.458, 6.488, 23.419], [5.202, 8.017, 19.056], [7.21, 2.533, 23.044], [1.417, 2.432, 19.759], [7.209, 9.25, 21.66], [1.958, 1.234, 23.413], [3.708, 2.529, 23.045], [7.359, 3.708, 13.173], [2.102, 0.476, 19.727], [1.928, 7.346, 19.245], [8.642, 3.856, 9.412], [6.623, 1.007, 15.853], [2.739, 10.427, 14.677], [8.811, 3.934, 16.24], [9.418, 6.7, 12.66], [2.817, 3.525, 12.623], [2.646, 8.733, 13.521], [2.122, 2.005, 15.498], [1.449, 6.893, 12.98], [1.506, 3.391, 10.702], [1.003, 3.111, 13.867], [7.322, 5.77, 13.947], [5.369, 7.996, 13.186], [4.487, 1.613, 16.772], [0.676, 1.736, 12.073], [5.633, 5.271, 15.522], [2.725, 2.399, 18.185], [5.361, 5.276, 19.814]]}, "run_times": ["melt and quench of 2 cells with the learned potential PET-MAD, 64 runs (162 atoms): 2,185 to 7,418 s each on 4 vCPUs (AMD EPYC, Intel Xeon).", "r²SCAN relaxation in VASP, 126 runs (162 atoms): 1,263 to 5,955 s each on 16 vCPUs (AMD EPYC, Intel Xeon).", "HSE06 single point in VASP, 4 runs (162 atoms): 1,555 to 2,656 s each on 16 vCPUs (AMD EPYC)."]}